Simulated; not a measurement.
{"formula": "CaLa12Ni6", "space_group": "Im-3", "property": "orbital make-up of the electronic states", "method": {"name": "r²SCAN, with Löwdin's projections of the states", "program": "our DFT code", "known_error": "In our tests on 61 crystals, our DFT code and VASP agreed within 0.05 eV on a centre and 1 point on a share nine times in ten, but another choice of orbitals often changes a share by 10 to 60% of itself, and typically moves a centre by 0.1 eV, or by 0.3 for an early metal's d and 0.7 for a metal's p."}, "notes": ["Our DFT code projects the states on free atoms' orbitals, made orthogonal by Löwdin's method, and our own script averages over energy, so counts and shares are approximate.", "A shell's centre is the mean energy of the middle 80% of its filled states, over all its element's atoms, and its marks are the means around their 10% and 90% points. Its count includes its share of the bonds, so a formally empty shell has one too.", "Energies are from the Fermi level, and states are counted down to −12 eV, or −17 for La 5d. A shell may have gaps between its marks, so its centre is a mean and needn't be a level. Weight in a distant band can pull a mark far out, and the centre too.", "Densities of states are of both spins, and are converged to about 5%, except beside narrow peaks and in dips. Those at the Fermi level are averaged over about 0.1 eV, so beside a steep edge they take in its tail.", "The rest of the states lies in shells that aren't named, such as most elements' outer s, or in no orbital, as between the atoms. Most metals' empty p shells aren't projected on, so their neighbours' counts and shares take in part of that weight.", "The empty d shell of Ca is projected on for the shares, and not for the counts.", "The d shells of Ca and La are wide enough to take in part of the neighbours' states, so their weight in the filled states and at the Fermi level can be too high.", "The f shell of La is empty in the free atom, so its count is mixed in from other states, and its weight in the filled states and at the Fermi level depends much on the projection."], "caution": "The crystal's structure or ground state is in some doubt; see the notes after the results.", "structure": {"cell": {"a": 10.405}, "sites": [["Ca", "2a", 0, 0, 0], ["La", "24g", 0, 0.1864, 0.3198], ["Ni", "12e", 0.1222, 0, 0.5]], "relaxed_in": "r²SCAN", "starting_structure": "a calculated one from the Alexandria database"}, "values": {"filled_shells": {"La 5d": {"electrons_per_atom": 2.3, "centre_eV": -1.44, "lower_mark_eV": -3.0, "upper_mark_eV": -0.2}, "La 4f": {"electrons_per_atom": 0.1, "centre_eV": -1.42, "lower_mark_eV": -2.7, "upper_mark_eV": -0.1}, "Ni 3d": {"electrons_per_atom": 8.8, "centre_eV": -2.11, "lower_mark_eV": -2.7, "upper_mark_eV": -1.4}}, "states_at_the_fermi_level_per_eV_per_atom": 1.33, "mean_states_per_eV_per_atom_in_ranges_from_the_fermi_level": {"−1.5 to 0 eV": 0.9, "−0.3 to 0 eV": 1.05, "0 to 0.3 eV": 1.11, "0 to 1.5 eV": 1.34}, "shares_at_the_fermi_level_percent": {"La 5d": 68, "Ni 3d": 8, "La 4f": 6, "Ca 3d": 3, "the rest": 14}, "states_at_the_fermi_level_per_eV_per_atom_of_its_element": {"Ca 3d": 0.86, "La 5d": 1.44, "La 4f": 0.13, "Ni 3d": 0.34}}, "ground_state": {"method": "r²SCAN", "program": "our DFT code", "energy_above_hull_meV_per_atom": 22, "magnetic_order": "ferromagnetic", "kind_of_order_is_decided_in_this_method": false}, "notes_on_the_results": {"notes": ["Within 1.5 eV of the Fermi level the density of states, per eV and atom and averaged over about 0.1 eV, is highest (1.80) at the upper end of that range. Within 1.5 eV of the Fermi level it is lowest (0.73) at −1.40 eV.", "The remaining notes are on the crystal's structure and ground state.", "The magnetic order is undecided, since a rougher run with opposed spins, which are slight within the atomic spheres, ended near or below parallel spins and wasn't followed up. DFT often gives a metal weak moments that the real one lacks, so this one's may not be real."]}, "run_times": {"this_property": ["Our DFT code, r²SCAN single point with density of states, 6 runs (19 atoms, 9×9×9 k-mesh for the density of states, spin-polarised): from 92 s (5×5×5 k-mesh) to 3.9 min (8×8×8 k-mesh) on 16 vCPUs, summing to 17 min.", "Of these, the runs added for the analysis of the shells (methods run: r²SCAN) used 2.4 vCPU-hours.", "Of these, the runs added for the analysis of the Fermi level (methods run: r²SCAN) used 2.1 vCPU-hours.", "A calculation may also rest on runs that weren't added for it."]}}